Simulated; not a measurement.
{"kind": "a ferroelectric domain wall in a random alloy", "material": "Al₀.₁₆₇Sc₀.₄₁₇Ga₀.₄₁₇N", "phase": "wurtzite (P6₃mc), whose non-polar parent has flat hexagonal layers. That phase is assumed, and needn't be the stable one, nor switch in practice", "condition": "on its own relaxed lattice", "wall": "180° wall on (10-10), the zigzag inversion boundary IDB*", "method": "Plane-wave PAW DFT at 0 K, with no applied field and no zero-point energy, in our DFT code, whose builds are named with the runs below. The main method is r²SCAN+rVV10, on whose forces the structures were relaxed. The periodic cell has 216 sites and two walls, and is 26 Å long. It holds one random arrangement (number 1), with the guests spread evenly over the planes, and its lattice is the single domain's, relaxed in the host's shape. The wall's energy is the mean of four walls, from two cells in which the domains have changed places, so that the alloy's local preference for either domain cancels. One wall was then put at four places, 2.9 Å apart, which climbing elastic bands join, with the wall held flat, so that all the rows of atoms in one plane reverse together. A wall that moves row by row meets lower barriers. The learned potential PET-MAD proposed starts and steps. It relaxed 6 shaken copies of each single domain, 11 of each place of the wall and several starting paths for each band, and DFT tried the lowest. A copy of a single domain in which a row had reversed wasn't counted, though in a rich alloy one can be lower. The values in r²SCAN, PBEsol, LDA and HSE06 are single points on the main method's structures, stretched as each one's lattice of the pure host is, which tend to agree better than separate relaxations would. In a rich alloy the pure host's stretch leaves the other methods under stress. VASP 6.6.1 repeated the main method's points, with its own PAW potentials at 600 eV, and a roughly converged run put another spin state of one structure 3.4 eV higher. Our DFT code's energies are on a shifted 2×2×1 k-mesh, at a cutoff of 540 eV (510 in HSE06). Its search for lower electronic states was on for each of those points, which were closed shells, without spin.", "numerical_checks": "One arrangement in a small cell is only a sample. Along one series of AlScN the wall's energy strayed from a smooth trend by up to about 20%. Barriers hold only for the cell that is named, since in AlN eight lone defects' effects on one changed by 100% of their mean size, on average, in a cell of twice the area.", "series": ["The 180° wall on (10-10), the zigzag inversion boundary IDB*, in AlN alloyed with Sc and Ga in the ratio 1:1, in arrangement 1, changing the share of its Al that is replaced", "The 180° wall on (10-10), the zigzag inversion boundary IDB*, in AlN with about 83% of its Al replaced, in arrangement 1, changing the guests"], "lab_check": "No measured barrier or binding energy was found, nor any directly measured wall energy, so those are unchecked. The main method met five of six marks on walls' structure and gap, which were set beforehand. At GaN's (10-10) wall one domain's Ga layers lie 7.5 pm along c from the other's N layers, against a measured 8 ± 1 (7% less), and the wall expands by 4.7 pm, against 0 ± 4, which is the miss (1.7% of the planes' spacing; Labat et al., doi:10.1021/acsnano.5b03857). That plane is lower than (11-20), as is seen. The gap there is unchanged within 0.4%, where luminescence suggests a fall of 0.55% (arXiv:1607.04036). That met its mark only barely, so small changes of a gap shouldn't be trusted. In GaN with 31% Sc, the steps between facing columns are 2% larger for the metals, and 15% smaller for N, than those imaged in a film that its authors modelled at that share (arXiv:2312.08645).", "wall_energy_mJ_per_m2": {"r²SCAN+rVV10": 184, "r²SCAN": 177, "PBEsol": 163, "LDA": 171, "HSE06": 174, "r²SCAN+rVV10 in VASP": 186}, "mean_barrier_of_the_three_steps_in_both_directions_mJ_per_m2": {"r²SCAN+rVV10": 276, "r²SCAN": 277, "PBEsol": 252, "LDA": 267, "HSE06": 276, "r²SCAN+rVV10 in VASP": 278}, "agreement": "The methods agree on the sign of the wall's energy, and span 11% of the largest value. The methods agree on the sign of the mean barrier to one step of the wall, and span 9% of the largest value.", "frame": "The wall lies in the xy plane, with the domain A above it and B below, and a step moves it upwards, so that B grows. From the non-polar parent, A's cations are shifted against its anions towards +x, and B's towards −x, and at a 90° wall both towards +z as well. A row is a line of atoms along x.", "steps": [{"band": 1, "cations_in_the_rows_that_reverse": {"Sc": 5, "Ga": 5, "Al": 2}, "barrier_upwards_and_downwards_eV": {"r²SCAN+rVV10": [1.718, 1.756], "r²SCAN": [1.726, 1.755], "PBEsol": [1.592, 1.6], "LDA": [1.656, 1.673], "HSE06": [1.72, 1.737], "r²SCAN+rVV10 in VASP": [1.731, 1.768]}}, {"band": 2, "cations_in_the_rows_that_reverse": {"Sc": 5, "Ga": 5, "Al": 2}, "barrier_upwards_and_downwards_eV": {"r²SCAN+rVV10": [1.801, 1.793], "r²SCAN": [1.799, 1.8], "PBEsol": [1.64, 1.635], "LDA": [1.731, 1.708], "HSE06": [1.789, 1.789], "r²SCAN+rVV10 in VASP": [1.818, 1.803]}}, {"band": 3, "cations_in_the_rows_that_reverse": {"Al": 2, "Sc": 5, "Ga": 5}, "barrier_upwards_and_downwards_eV": {"r²SCAN+rVV10": [1.811, 1.677], "r²SCAN": [1.824, 1.689], "PBEsol": [1.648, 1.553], "LDA": [1.703, 1.609], "HSE06": [1.819, 1.684], "r²SCAN+rVV10 in VASP": [1.813, 1.682]}}], "in_r²SCAN+rVV10": {"lattice_Å": {"a": 3.33, "c": 5.107}, "shift_between_the_domains_as_a_share_of_the_pure_host's": 0.918, "wall's_area_in_the_cell_Å2": 102.0, "pure_host's_wall_energy_mJ_per_m2": 257, "bonds_and_charges": {"about": "An ion's neighbours are the counter-ions within 1.27 times the mean of its three shortest bonds.", "in_a_single_domain": {"Sc": {"ions_by_number_of_neighbours": {"4": 45}, "shortest_mean_longest_bond_Å": [2.019, 2.081, 2.172], "least_and_most_Bader_charge": [1.87, 1.91]}, "N": {"least_and_most_Bader_charge": [-2.35, -1.69]}, "Al": {"ions_by_number_of_neighbours": {"4": 18}, "shortest_mean_longest_bond_Å": [1.867, 1.913, 1.991], "least_and_most_Bader_charge": [2.49, 2.5]}, "Ga": {"ions_by_number_of_neighbours": {"4": 45}, "shortest_mean_longest_bond_Å": [1.913, 1.967, 2.069], "least_and_most_Bader_charge": [1.6, 1.66]}}, "within_2.9_Å_of_the_walls": {"Sc": {"ions_by_number_of_neighbours": {"4": 20}, "shortest_mean_longest_bond_Å": [2.007, 2.078, 2.162], "least_and_most_Bader_charge": [1.87, 1.91]}, "N": {"least_and_most_Bader_charge": [-2.21, -1.69]}, "Al": {"ions_by_number_of_neighbours": {"4": 8}, "shortest_mean_longest_bond_Å": [1.85, 1.912, 1.986], "least_and_most_Bader_charge": [2.49, 2.5]}, "Ga": {"ions_by_number_of_neighbours": {"4": 20}, "shortest_mean_longest_bond_Å": [1.901, 1.963, 2.128], "least_and_most_Bader_charge": [1.61, 1.66]}}}}, "gap_on_the_k-mesh,_which_misses_Γ,_in_a_single_domain_and_with_the_walls_eV": {"r²SCAN+rVV10": [3.73, 3.63], "HSE06": [4.57, 4.47]}, "structure_in_r²SCAN+rVV10": {"about": "The atoms within 2.9 Å of the plane where the domains were joined, in Å.", "cell": [[10.213, 0.0, 0.0], [0.0, 9.989, 0.0], [-0.028, 1.675, 25.97]], "atoms": ["Sc -0.251 6.577 -2.052", "N 2.797 6.656 -1.907", "Ga -0.348 0.095 -1.899", "N 2.831 -0.158 -1.843", "Sc -0.342 3.237 -1.950", "N 2.759 3.425 -2.084", "Al 4.751 6.704 -1.835", "N 7.917 6.532 -2.006", "Ga 4.773 -0.145 -1.899", "N 7.914 0.171 -1.852", "Sc 4.874 3.427 -1.952", "N 7.712 3.279 -1.864", "Ga 2.155 8.279 -0.978", "N 0.107 8.381 -1.096", "Sc 2.423 1.648 -0.966", "N 0.331 1.587 -0.894", "Ga 2.257 4.997 -1.021", "N 0.279 4.924 -1.044", "Sc 7.516 8.322 -0.969", "N 5.394 8.261 -0.976", "Al 7.199 1.637 -0.981", "N 5.242 1.565 -1.082", "Ga 7.296 5.027 -1.016", "N 5.304 5.160 -0.895", "Sc 0.111 8.372 1.012", "N 2.222 8.316 0.985", "Ga 0.393 1.627 1.040", "N 2.520 1.601 1.104", "Sc 0.223 4.985 0.986", "N 2.343 5.066 0.958", "Ga 5.494 8.279 0.976", "N 7.560 8.397 1.126", "Sc 5.209 1.564 0.983", "N 7.317 1.495 0.909", "Al 5.484 5.101 0.986", "N 7.435 5.137 0.962", "Ga 2.858 9.874 1.966", "N -0.302 10.124 2.023", "Sc 2.937 3.398 2.018", "N -0.291 3.215 1.864", "Ga 2.896 6.721 1.836", "N -0.301 6.647 2.064", "Al 7.995 10.058 1.960", "N 4.793 9.773 1.935", "Sc 7.793 3.268 1.873", "N 5.091 3.470 1.955", "Ga 7.981 6.710 2.014", "N 4.851 6.659 1.787"]}, "run_times": ["r²SCAN+rVV10 relaxation of the unit cell in our DFT code, with starts or steps proposed by the learned potential PET-MAD, and its Berry phases (4 atoms): 26 s on 8 vCPUs (AMD EPYC).", "r²SCAN+rVV10 relaxations and elastic bands of a clean wall in our DFT code, with starts or steps proposed by the learned potential PET-MAD (36 atoms): 259 s on 8 vCPUs (AMD EPYC).", "r²SCAN+rVV10 single points in our DFT code, with a search for lower electronic states (36 atoms): 39 s on 8 vCPUs (AMD EPYC).", "r²SCAN+rVV10 relaxations of the alloy's two single domains, in our DFT code, with starts or steps proposed by the learned potential PET-MAD (216 atoms): 695 s on 16 vCPUs (AMD EPYC).", "r²SCAN+rVV10 relaxations of the alloy with the wall at one place, in our DFT code, with starts or steps proposed by the learned potential PET-MAD, 5 runs (216 atoms): 382 to 510 s each on 16 vCPUs (AMD EPYC, Intel Xeon).", "r²SCAN+rVV10 elastic bands of one step of the wall, in our DFT code, with starts or steps proposed by the learned potential PET-MAD, 3 runs (216 atoms): 1,910 to 2,098 s each on 16 vCPUs (AMD EPYC).", "r²SCAN+rVV10 single points in our DFT code, with a search for lower electronic states (216 atoms): 2,559 s on 16 vCPUs (AMD EPYC).", "r²SCAN relaxation of the unit cell in our DFT code, with starts or steps proposed by the learned potential PET-MAD, and its Berry phases (4 atoms): 22 s on 8 vCPUs (AMD EPYC).", "r²SCAN single points in our DFT code, with a search for lower electronic states (216 atoms): 2,450 s on 16 vCPUs (AMD EPYC).", "PBEsol relaxation of the unit cell in our DFT code, with starts or steps proposed by the learned potential PET-MAD, and its Berry phases (4 atoms): 20 s on 8 vCPUs (AMD EPYC).", "PBEsol single points in our DFT code, with a search for lower electronic states (216 atoms): 582 s on 16 vCPUs (AMD EPYC).", "LDA relaxation of the unit cell in our DFT code, with starts or steps proposed by the learned potential PET-MAD, and its Berry phases (4 atoms): 17 s on 8 vCPUs (AMD EPYC).", "LDA single points in our DFT code, with a search for lower electronic states (216 atoms): 571 s on 16 vCPUs (AMD EPYC).", "HSE06 relaxation of the unit cell in our DFT code, with starts or steps proposed by the learned potential PET-MAD (4 atoms): 19 s on 8 vCPUs (AMD EPYC).", "HSE06 single points in our DFT code, with a search for lower electronic states (216 atoms): 236 s on one H200."]}